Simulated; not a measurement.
{"formula": "C14H12N2O5", "space_group": "P-1", "property": "refractive index and optical absorption", "method": {"name": "r²SCAN+rVV10 by independent particles, moved to HSE06's gap, without excitons, local fields, phonons or spin–orbit coupling", "program": "dft", "known_error": "In our tests on three crystals of molecules or rare-gas atoms the refractive index was 6 to 9% too high, partly because their relaxed cells are denser than the measured ones."}, "notes": ["Local fields, which are strong in a molecule or a molecular ion, would lower the index most along its bonds, and can halve the birefringence, though they hardly changed a carbonate's.", "The onsets rest on HSE06's gap, which is too narrow in such crystals, and leave out excitons, which lower a real edge and so take back much of that error, or reverse it. In our two tests, that gap lay 0.3 and 0.4 eV above the measured edge of absorption.", "Coordinates of k are in the reciprocal axes of the conventional cell.", "The remaining notes are on the crystal's structure and ground state.", "In a crystal of molecules, the gap in r²SCAN+rVV10 was typically 35 to 45% narrower than by G₀W₀ in our tests."], "structure": {"cell": {"a": 5.243, "b": 9.255, "c": 13.449, "alpha": 74.46, "beta": 87.19, "gamma": 76.72}, "sites": [["C", "2i", 0.0023, 0.3448, 0.378], ["C", "2i", 0.1086, 0.777, 0.5496], ["C", "2i", 0.1183, 0.0825, 0.8218], ["C", "2i", 0.2757, 0.6024, 0.1253], ["C", "2i", 0.2914, 0.8489, 0.5654], ["C", "2i", 0.3008, 0.651, 0.0202], ["C", "2i", 0.2852, 0.1896, 0.7832], ["C", "2i", 0.323, 0.2429, 0.6778], ["C", "2i", 0.3931, 0.1984, 0.961], ["C", "2i", 0.4165, 0.6551, 0.1893], ["C", "2i", 0.4171, 0.2421, 0.8525], ["C", "2i", 0.4387, 0.8314, 0.6607], ["C", "2i", 0.4695, 0.7492, 0.977], ["C", "2i", 0.4835, 0.3444, 0.6422], ["H", "2i", 0.0273, 0.8109, 0.472], ["H", "2i", 0.0959, 0.0374, 0.9043], ["H", "2i", 0.1518, 0.5243, 0.1611], ["H", "2i", 0.1927, 0.6125, 0.9694], ["H", "2i", 0.2308, 0.2049, 0.6227], ["H", "2i", 0.245, 0.0795, 0.2507], ["H", "2i", 0.2486, 0.6724, 0.7343], ["H", "2i", 0.2803, 0.5255, 0.3283], ["H", "2i", 0.2648, 0.1237, 0.9971], ["H", "2i", 0.3427, 0.9342, 0.4995], ["H", "2i", 0.4916, 0.7817, 0.8941], ["H", "2i", 0.5145, 0.3885, 0.5606], ["O", "2i", 0.072, 0.6072, 0.7165], ["O", "2i", 0.149, 0.0613, 0.1932], ["O", "2i", 0.1667, 0.396, 0.4147], ["O", "2i", 0.406, 0.7313, 0.745], ["O", "2i", 0.4054, 0.0838, 0.3447], ["N", "2i", 0.0046, 0.9603, 0.242], ["N", "2i", 0.3917, 0.6078, 0.2936]], "relaxed_in": "r²SCAN+rVV10", "starting_structure": "a measured one from the Crystallography Open Database"}, "values": {"refractive_index_at_long_wavelengths": 1.88, "electronic_permittivity": 3.53, "refractive_index_at_589_nm": 2.0, "refractive_index_at_589_nm_by_polarisation": {"at 50° from b": 1.5, "nearly perpendicular to the ab plane": 2.0, "at 38° from a": 2.39}, "birefringence_at_long_wavelengths": 0.697, "birefringence_at_589_nm": 0.888, "abbe_number": 7.6, "onset_of_direct_absorption_at_1_per_μm_eV": 3.13, "onset_above_band_gap_eV": 0.02, "onset_of_direct_absorption_at_10_per_μm_eV": 3.16, "direct_absorption_at_589_nm_per_μm": 0, "efficiency_of_an_ideal_solar_cell_0.5_μm_thick_by_direct_absorption_percent": 3.2}, "ground_state": {"method": "r²SCAN+rVV10", "program": "dft", "energy_above_hull_meV_per_atom": 266, "magnetic_order": "none"}, "notes_on_the_results": {"notes": ["Every transition is moved up by 0.70 eV, which makes the least direct gap 3.13 eV, as in HSE06. That is also its band gap, to within 0.02 eV.", "The transition across r²SCAN+rVV10's least direct gap, at the zone-boundary point k = (0.5, 0.5, 0), is weak: its Kane energy 2|p|²/m is 0.83 eV, as a mean over polarisations. The first transition at that point whose mean Kane energy is 1 eV or more lies 0.82 eV higher. But absorption is strong just above that gap, so the transition across the least direct gap doesn't describe the edge.", "Some polarisation reaches 1 per μm at 3.13 eV, and at 3.37 eV all of them do, a spread of 0.24 eV. The first polarisation lies at 38° from a and the last at 50° from c, 84° apart.", "Up to 10 eV, the mean ε₂, smoothed by 0.1 eV, has 5 peaks, of which the lowest in energy and the most prominent are 3.9 at 3.3 eV, 3.3 at 5.0 eV, 3.5 at 5.6 eV and 1.5 at 8.5 eV.", "Sunlight (AM1.5G) offers 1.3 mA/cm² above the band gap of 3.12 eV, of which a film 500 nm thick on a mirror, with no reflection at its front, absorbs 1.2. With only the radiative loss of a perfect absorber with that gap, a film's efficiency would be 3.2%.", "The remaining notes are on the crystal's structure and ground state.", "Its volume ends 8% smaller than in the measured structure from which it began. The calculation leaves out thermal and zero-point expansion."]}, "run_times": {"this_property": ["HSE06 single point with band energies (66 atoms, 20 k-points, bands at 6 k-points): 47 s on 32 vCPUs (Intel Xeon).", "r²SCAN+rVV10 single point with independent-particle optics (66 atoms, 30 k-points, 261 bands, k·p interpolation between the k-points): 1.8 min on 16 vCPUs (Intel Xeon).", "r²SCAN+rVV10 single point with independent-particle optics (66 atoms, 30 k-points, 1 k-point for the optics, 84 empty bands): 47 s on 16 vCPUs (Intel Xeon).", "Together these used 66 vCPU-minutes."]}}